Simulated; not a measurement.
{"formula": "LaCu2InSi", "space_group": "P4/nmm", "property": "relaxed structure and formation energy", "method": {"name": "r²SCAN", "program": "dft", "known_error": "On alloys and other crystals with few anions or none in our tests, it missed measured formation enthalpies by 0.05 eV per atom and volumes by 1.5% on average. Its competing phases and elements may have used one too. Put on one zero, their energies agreed within 0.13 meV per atom in nine of ten, but about one magnetic run in fifty ended in another state."}, "notes": ["A learned potential took the relaxation's first steps, and DFT finished it. No distortion of lower symmetry was looked for, except any that an order of spins or orbitals brings, so the crystal may be unstable against one.", "The hull is built from a list of measured and predicted phases of these elements, in the same method. Most of those were relaxed by a learned potential and then loosely by DFT, which in a few left the potential's cell as it was.", "In our tests the cohesive energies of 22 transition metals missed by 0.4 eV per atom on average, and a compound carries its elements' errors in proportion.", "The states at the Fermi level are averaged over about 0.1 eV.", "A label such as Cu1 counts that element's sites, in the structure's order.", "The formation energy is relative to double hcp La, fcc Cu, tetragonal In and diamond Si.", "Our list of phases has no other structure of this formula, so none was compared."], "values": {"formation_energy_eV_per_atom": -0.532, "energy_above_hull_meV_per_atom": 0, "cohesive_energy_eV_per_atom": 4.29, "band_gap_eV": 0.0, "states_at_fermi_level_per_eV_per_atom": 0.38, "unenhanced_sommerfeld_coefficient_mJ_per_K2_per_mol_of_atoms": 0.89, "density_g_per_cm3": 7.12, "volume_Å3_per_atom": 19.06, "magnetic_order": "none", "dimensions_of_bonding": 3, "is_polar": false, "nearest_neighbours_Å": {"Cu–Si": 2.34, "Cu–In": 2.71, "La–Cu": 3.16}, "neighbours": {"La": "8 Cu (4 at 3.16 and 4 at 3.26 Å), 5 Si (4 at 3.21 and 1 at 3.58 Å) and 4 In at 3.61 Å", "Cu1": "4 Si at 2.46 Å, 4 Cu at 3.01 Å and 4 La at 3.16 Å", "Cu2": "1 Si at 2.34 Å, 4 In at 2.71 Å and 4 La at 3.26 Å", "In": "4 Cu at 2.71 Å, 4 In at 3.01 Å and 4 La at 3.61 Å [distorted cuboctahedron]", "Si": "5 Cu (1 at 2.34 and 4 at 2.46 Å) and 4 La at 3.21 Å [1 more La at 3.58 Å]"}, "shortest_distances_of_other_pairs_Å": {"Si–Si": 3.9}, "lowest_mixture_of_other_formulas": [{"formula": "LaCu2Si2", "space_group": "I4/mmm", "share_of_atoms": 0.5, "formation_energy_eV_per_atom": -0.615, "structure_is_from": "the Materials Project"}, {"formula": "LaCu5In", "space_group": "Pnnm", "share_of_atoms": 0.233, "formation_energy_eV_per_atom": -0.233, "structure_is_from": "the Materials Project"}, {"formula": "LaCuIn3", "space_group": "I4mm", "share_of_atoms": 0.167, "formation_energy_eV_per_atom": -0.489, "structure_is_by_analogy": true}, {"formula": "LaIn2", "space_group": "Imma", "share_of_atoms": 0.1, "formation_energy_eV_per_atom": -0.67, "structure_is_from": "the Materials Project"}], "energy_above_that_mixture_meV_per_atom": -21}, "structure": {"origin_choice": 2, "cell": {"a": 4.257, "c": 10.517}, "sites": [["La", "2c", 0.25, 0.25, 0.2225], ["Cu", "2a", 0.75, 0.25, 0], ["Cu", "2c", 0.25, 0.25, 0.6596], ["In", "2b", 0.75, 0.25, 0.5], ["Si", "2c", 0.25, 0.25, 0.8824]], "relaxed_in": "r²SCAN", "before_relaxation": {"source": "a guess, made by putting other elements into another crystal's structure, and relaxing or resizing it with learned potentials", "space_group": "P4/nmm", "origin_choice": 2, "cell": {"a": 4.229, "c": 10.53}, "sites": [["La", "2c", 0.25, 0.25, 0.2251], ["Cu", "2a", 0.75, 0.25, 0], ["Cu", "2c", 0.25, 0.25, 0.6585], ["In", "2b", 0.75, 0.25, 0.5], ["Si", "2c", 0.25, 0.25, 0.8803]]}}, "notes_on_the_results": {"notes": ["The relaxed crystal is itself among the listed phases, one built by analogy with a form of LaCu₂InSn.", "No lower state came from starting with parallel or opposed spins."]}, "run_times": {"relaxation_and_ground_state": ["The learned potential PET-MAD, first guess at the structure, which DFT may not use (10 atoms): 11 s on 4 vCPUs (Intel Xeon).", "r²SCAN single point, 8 runs (10 atoms): from 9 s (192 k-points, light settings) to 27 s (192 k-points, spin-polarised, light settings) on 4 vCPUs, summing to 2.5 min.", "r²SCAN single point, 4 runs (20 atoms, spin-polarised, light settings): from 14 s (98 k-points) to 20 s (96 k-points) on 16 vCPUs (AMD EPYC), summing to 71 s.", "r²SCAN relaxation (10 atoms, 196 k-points, 5 steps): 18 s on 4 vCPUs (AMD EPYC).", "r²SCAN single point with band energies (10 atoms, 256 k-points, bands at 126 k-points): 12 s on 16 vCPUs (AMD EPYC).", "Together these used 34 vCPU-minutes."]}}